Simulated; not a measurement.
{"formula": "Zr2NiPd3Al2", "space_group": "P3m1", "property": "plasma frequency and Fermi velocity", "method": {"name": "r²SCAN", "program": "The DFT code and BoltzTraP2 26.3.1", "known_error": "In our tests on 28 metals, its plasma frequencies missed the measured ones by 13% in the median and were mostly too high, most of all in the magnets Fe and FeSn, at 1.7 and 2.6 times the measured."}, "notes": ["BoltzTraP2 interpolated the bands from 198 irreducible k-points. The sums over the Fermi surface are at 300 K, without spin–orbit coupling. The plasma frequency is Drude's, unscreened. All electrons are taken to have one mean free path λ, which isn't calculated. Correlations that make electrons heavier are left out."], "values": {"plasma_frequency_eV": 4.35, "rms_fermi_velocity_1e5_m_per_s": 4.17, "resistivity_times_mean_free_path_1e-16_ohm_m2": 11.7, "lowest_plasma_frequency_eV": 3.45, "highest_plasma_frequency_eV": 4.74, "resistivity_times_mean_free_path_along_best_axis_1e-16_ohm_m2": 10.2, "resistivity_times_mean_free_path_along_worst_axis_1e-16_ohm_m2": 16.7}, "structure": {"cell": {"a": 4.231, "c": 8.494}, "sites": [["Zr", "1a", 0, 0, 0], ["Zr", "1b", "1/3", "2/3", 0.4836], ["Ni", "1a", 0, 0, 0.3245], ["Pd", "1a", 0, 0, 0.6503], ["Pd", "1b", "1/3", "2/3", 0.16], ["Pd", "1b", "1/3", "2/3", 0.8274], ["Al", "1c", "2/3", "1/3", 0.2552], ["Al", "1c", "2/3", "1/3", 0.7395]], "relaxed_in": "r²SCAN", "starting_structure": "a calculated one from the Open Quantum Materials Database"}, "ground_state": {"method": "r²SCAN", "program": "dft", "energy_above_hull_meV_per_atom": 17, "magnetic_order": "none"}, "notes_on_the_results": {"notes": ["The plasma frequency is 4.74 eV in the ab plane and 3.45 along c, with a root mean square of 4.35. On their own k-mesh, these sums have 0.69 states per eV and atom at the Fermi level.", "The resistivity times λ is 10.2 × 10⁻¹⁶ Ω m² in the ab plane and 16.7 along c, with a harmonic mean of 11.7."]}, "run_times": {"this_property": ["r²SCAN single point with band energies (8 atoms, 405 k-points, bands at 84 k-points): 21 s on 4 vCPUs (AMD EPYC).", "r²SCAN single point with band energies, 2 runs (8 atoms, 405 k-points): 12 s (bands at 198 k-points) and 19 s (bands at 320 k-points) on 16 vCPUs (AMD EPYC).", "BoltzTraP2, band interpolation and Boltzmann transport, 2 runs (8 atoms, 5 bands): 3 s (84 irreducible k-points) and 5 s (198 irreducible k-points) on 4 vCPUs (Intel Xeon).", "Together these used 10 vCPU-minutes."]}}